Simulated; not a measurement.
{"formula": "RbCo2Se3", "space_group": "Cmcm", "property": "lattice thermal conductivity", "of": {"temperature_K": 600}, "method": {"name": "the phonons' Boltzmann equation with three-phonon, four-phonon and isotope scattering but none by electrons or spins, and wave-like tunnelling between branches, on forces from r²SCAN", "program": "The DFT code, phono3py 4.13 and FourPhonon 1.3, with our own scripts for the force constants", "known_error": "In our tests near 300 K, some in PBEsol, crystals that were too anharmonic for this method or had imaginary modes came out at 0.3 to 4 times the measured value."}, "notes": ["The crystal is taken as perfectly ordered, and any mixing of its elements on one kind of site, as in a solid solution, would usually lower the conductivity, and greatly if their masses differ widely.", "The forces are those of the antiferromagnetic state that was calculated, at 0 K. Heat that the spins carry is left out, and so is their scattering of phonons. That scattering would lower the lattice's part, above all where the spins are disordered. In r²SCAN the crystal has no gap, or one of under 0.1 eV. Heat that electrons carry, which is most of a good metal's, is left out, and so is their scattering of phonons. In our test, InAs, InSb and black phosphorus, whose calculated gaps are under 0.1 eV, came within 13% of their measured conductivities. Cu, TiC and θ-TaN came within 15% of the lattice's part in published calculations that have that scattering, but W was 4 times as high. Al was about 2 to 3.5 times as high as published even without it. TiN, HfN, TaC and NbC, which were checked for their high values, were 4 to 9 times as high as published lattice parts.", "An element's sites are numbered in the order in which the structure lists them.", "The supercells' electrons are smeared by 0.2 eV, which weakens any anomaly that comes from the Fermi surface.", "Wavevectors q are in the reciprocal axes of the conventional cell.", "The remaining notes are on the crystal's structure and ground state.", "r²SCAN can give a metal moments that are too large, or that the real one lacks, and can choose the wrong order."], "caution": "Some of these results are doubtful; see the notes after them.", "values": {"conductivity_W_per_m_K": null}, "structure": {"cell": {"a": 9.618, "b": 11.988, "c": 5.44}, "sites": [["Rb", "4c", 0, 0.1687, 0.25], ["Co", "8e", 0.3555, 0, 0], ["Se", "4c", 0, 0.6147, 0.25], ["Se", "8g", 0.2258, 0.8835, 0.25]], "relaxed_in": "r²SCAN", "starting_structure": "a calculated one from the Open Quantum Materials Database"}, "ground_state": {"method": "r²SCAN", "program": "dft", "energy_above_hull_meV_per_atom": 32, "magnetic_order": "antiferromagnetic"}, "notes_on_the_results": {"notes": ["The conductivity isn't settled, since in displacements as large as thermal motion's at 600 K the cubic forces are 33.1% of the harmonic ones, and we trust force constants of the lattice at rest only up to 30%. The fitted force constants give no imaginary phonon.", "Its phonons' widths are on average 10.8% of their frequencies, where we trust this perturbation theory only up to 8%. Without four-phonon scattering, whose calculated rates are unsure once they are so high, the mean width would be 5.1%. The solution itself came to 0.37 W/(m K), as a mean over directions. That and the figures below may be far off, and count as no values. In our tests, crystals that were too anharmonic mostly came out at 0.4 to 0.9 times their measured conductivities, but CuI at 4 times. The force constants were fitted to the forces in 118 randomly displaced supercells, without the long-range forces of Born charges, which need a gap.", "By direction, the solution came to 0.25 W/(m K) along a, 0.15 along b and 0.70 along c.", "The heat capacity is 1.56 MJ/(m³ K). In displacements as large as classical thermal motion's, the cubic forces are 33% of the harmonic ones. The strongest bonds set that figure, which says little of a loosely held atom. Over all the modes, most of which carry little heat, the phonons' widths are on average 10.8% of their frequencies, and would be 5.1% without four-phonon scattering. Four-phonon collisions make 33% of the scattering of those that carry the heat.", "Half of the heat is carried by phonons below 40 cm⁻¹, and nine tenths below 174, in a spectrum that reaches 309. Half is carried by free paths of over 1.3 nm, in modes that hold 3.1% of the heat capacity. Half is carried by phonons that are faster than 1.2 km/s, and half by those that live longer than 1.0 ps. These medians follow whichever modes still carry the heat, so more scattering can raise them. Those figures are of the mean over directions. In the worst one, half of the heat is carried by modes that hold 0.16% of the heat capacity, and the carriers' velocities have a median component that way of 0.86 km/s, and their lifetimes a median of 4.5 ps. In the best, those are 4.2%, 1.2 km/s and 0.92 ps.", "By frequency, in steps of 25 cm⁻¹ from zero, the shares of the heat are 37, 18, 11, 8, 5, 5, 6, 3, 1 and 2%, with 3% above 250. By branch, counted from the lowest at each wavevector, the first 6 carry 13, 19, 16, 4, 2 and 1%, and the other 30 together 45%.", "These are the 8 modes with the largest shares of the heat on this mesh of 770 wavevectors, each with its number of equivalent wavevectors, its frequency, speed and lifetime, and their joint share: branch 3 at q = (0, 0, 1/11), ×2, 20 cm⁻¹, 3.5 km/s, 8.1 ps, 2.8%; branch 3 at q = (1/7, 0, 0), ×2, 12 cm⁻¹, 2.5 km/s, 19 ps, 2.8%; branch 2 at q = (1/7, 0, 1/11), ×4, 12 cm⁻¹, 1.6 km/s, 17 ps, 2.1%; branch 3 at q = (0, 1/5, 1/11), ×4, 21 cm⁻¹, 3.1 km/s, 4.4 ps, 2.1%; branch 3 at q = (1/7, 1/5, 1/11), ×8, 26 cm⁻¹, 2.9 km/s, 1.9 ps, 1.4%; branch 3 at q = (0, 1/5, 0), ×2, 11 cm⁻¹, 1.9 km/s, 12 ps, 1.3%; branch 2 at q = (1/7, 1/5, 1/11), ×8, 14 cm⁻¹, 1.4 km/s, 7.1 ps, 1.2%; branch 1 at q = (1/7, 1/5, 1/11), ×8, 12 cm⁻¹, 1.3 km/s, 7.6 ps, 1.2%. The modes nearest Γ also stand for the longer waves that the mesh misses, so their shares, and those of the lowest frequencies, depend on the mesh. The four-phonon rates are sampled at random, so the lifetime and share of a mode that is scattered mostly that way can be far off.", "It would be 45% higher without four-phonon scattering, the same with one isotope of each element, and 2% lower by relaxation times, which treat every collision as resisting the flow. Tunnelling between modes gives 36% of it, or 0.13 W/(m K), which is left out of the shares of the heat above. Our own correction for the longest sound waves, which phono3py's mesh samples poorly, gives 6% of the conductivity. In grains of 100 nm, whose walls scatter every phonon, it is 0.35 W/(m K), or 95% as much. That includes 0.13 W/(m K) of tunnelling, which was calculated again with the walls' scattering added to the modes' widths. Of the heat in those grains, tunnelling aside, half is carried below 44 cm⁻¹ and nine tenths below 177, and the lowest three branches carry 45%. With tunnelling, the conductivity within such a grain is 0.23 W/(m K) along a, 0.14 along b and 0.68 along c. Tunnelling isn't calculated again for the mean values without four-phonon scattering and with one isotope of each element, but is held at 0.13 W/(m K).", "By the fitted force constants, the lowest optical mode at Γ is 26 cm⁻¹, with 82% of its kinetic energy on Se (74% on Se2) and 14% on Co; and the lowest mode of the waves that double the cell, at q = (1/2, 1/2, 0), is 18 cm⁻¹, with 58% of its kinetic energy on Se (39% on Se2 and 18% on Se1), 28% on Co and 14% on Rb. Under 40 cm⁻¹ the fit can be off by tens of cm⁻¹, and can hide a weak instability. A mode can be low because its atoms are heavy, so these shares needn't show which atom is held most loosely.", "At 600 K its phonons are strongly damped. Heat then also shifts their frequencies, which is left out, and can change the value by a third or more.", "A separate calculation of its harmonic spectrum, by frozen waves, found no imaginary mode at its own wavevectors.", "The remaining notes are on the crystal's structure and ground state.", "The ground state's bands, in r²SCAN, touch or overlap only slightly, and that functional can close a real gap."]}, "run_times": {"this_property": ["Drawing of randomly displaced supercells: 2 s on 4 vCPUs (AMD EPYC).", "r²SCAN single point, 122 runs (spin-polarised): from 35 s (36 atoms, 24 k-points) to 6.3 min (60 atoms, 36 k-points) on 16 vCPUs, summing to 5.0 h.", "phono3py and FourPhonon, phonon Boltzmann transport with three-phonon scattering and randomly sampled four-phonon processes, after a fit of force constants to given forces (12 atoms, 770 three-phonon q-points): 2.6 min on 16 vCPUs (AMD EPYC).", "Together these used 81 vCPU-hours."]}}